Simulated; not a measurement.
{"formula": "Na3Y2RhO6", "space_group": "C2/m", "property": "relaxed structure and formation energy", "method": {"name": "r²SCAN", "program": "dft", "known_error": "On oxides and halides in our tests, it missed measured formation enthalpies by 0.07 eV per atom and volumes by 1% on average. Its competing phases and elements may have used any of our builds. Put on one zero, their energies agreed within 0.13 meV per atom in nine of ten, but about one magnetic run in fifty ended in another state."}, "notes": ["A learned potential took the relaxation's first steps, and DFT finished it. No distortion of lower symmetry was looked for, except any that an order of spins or orbitals brings, so the crystal may be unstable against one.", "The hull is built from a list of measured and predicted phases of these elements, in the same method. Most of those were relaxed by a learned potential and then loosely by DFT, which in a few left the potential's cell as it was.", "In our tests the cohesive energies of 22 transition metals missed by 0.4 eV per atom on average, and a compound carries its elements' errors in proportion.", "A label such as Na1 counts that element's sites, in the structure's order.", "The formation energy is relative to bcc Na, hcp Y (ferromagnetic in r²SCAN, unlike the real metal; the moments lower that metal by about 40 meV per Y atom), fcc Rh and O₂ molecules.", "Our list of phases has no other structure of this formula, so none was compared.", "In our tests on compounds of Rh, Ir, Pd, Pt or Au with oxygen or a halogen, the gap in r²SCAN was typically 30 to 50% narrower than HSE06's, which may itself be too wide."], "values": {"formation_energy_eV_per_atom": -2.436, "energy_above_hull_meV_per_atom": 49, "cohesive_energy_eV_per_atom": 5.27, "band_gap_eV": 2.19, "gap_is_direct": false, "least_direct_gap_eV": 2.24, "density_g_per_cm3": 4.87, "volume_Å3_per_atom": 12.65, "magnetic_order": "none", "dimensions_of_bonding": 3, "is_polar": false, "nearest_neighbours_Å": {"Rh–O": 2.13, "Y–O": 2.26, "Na–O": 2.36}, "neighbours": {"Na1": "6 O (4 at 2.41 and 2 at 2.52 Å) [NaO₆ octahedron, angles 79 to 101°]", "Na2": "6 O (2 at 2.36, 2 at 2.39 and 2 at 2.61 Å) [NaO₆ octahedron, uneven bonds, angles 81 to 100°]", "Y": "6 O (2 at 2.26 and 4 at 2.27 Å) [YO₆ octahedron, angles 81 to 95°]", "Rh": "6 O (2 at 2.13 and 4 at 2.14 Å) [RhO₆ octahedron]", "O1": "1 Rh at 2.13 Å, 2 Y at 2.26 Å and 3 Na (2 at 2.36 and 1 at 2.52 Å)", "O2": "1 Rh at 2.14 Å, 2 Y at 2.27 Å and 3 Na (1 at 2.39, 1 at 2.41 and 1 at 2.61 Å)"}, "shortest_distances_of_other_pairs_Å": {"Na–Na": 3.04, "Y–Rh": 3.25, "Y–Y": 3.25, "Na–Rh": 3.27, "Na–Y": 3.33}, "lowest_mixture_of_other_formulas": [{"formula": "NaYO2", "space_group": "C2/c", "share_of_atoms": 0.667, "formation_energy_eV_per_atom": -3.053, "structure_is_from": "the Materials Project"}, {"formula": "NaRhO2", "space_group": "R-3m", "share_of_atoms": 0.333, "formation_energy_eV_per_atom": -1.351, "structure_is_from": "the Materials Project"}], "energy_above_that_mixture_meV_per_atom": 49}, "structure": {"cell": {"a": 5.646, "b": 9.775, "c": 5.8, "beta": 108.47}, "sites": [["Na", "2a", 0, 0, 0], ["Na", "4g", 0, 0.3446, 0], ["Y", "4h", 0, 0.1674, 0.5], ["Rh", "2d", 0, 0.5, 0.5], ["O", "4i", 0.2527, 0, 0.7123], ["O", "8j", 0.2288, 0.3423, 0.7162]], "relaxed_in": "r²SCAN", "before_relaxation": {"source": "a calculated one from the Alexandria database", "space_group": "C2/m", "cell": {"a": 5.705, "b": 9.875, "c": 5.895, "beta": 108.35}, "sites": [["Na", "2a", 0, 0, 0], ["Na", "4g", 0, 0.3449, 0], ["Y", "4h", 0, 0.1674, 0.5], ["Rh", "2d", 0, 0.5, 0.5], ["O", "4i", 0.2514, 0, 0.712], ["O", "8j", 0.2293, 0.3417, 0.7157]]}}, "notes_on_the_results": {"notes": ["Through its 6 O, each Na shares edges with 6 Na, 4 Y and 2 Rh, and corners with 4 Y and 2 Rh. Through its 6 O, Y shares edges with 6 Na, 3 Y and 3 Rh, and corners with 6 Na. Through its 6 O, Rh shares edges with 6 Na and 6 Y, and corners with 6 Na.", "No moments survive from a start with parallel spins.", "The band gap is indirect, from the zone-boundary point k = (0, 1, 0) to a point near k = (0.25, 1, 0.29). The least direct gap lies at a point near k = (0.17, 1, 0.37). Here k is in the reciprocal axes of the conventional cell."]}, "run_times": {"relaxation_and_ground_state": ["The learned potential PET-MAD, first guess at the structure, which DFT may not use (12 atoms): 7 s on 4 vCPUs (AMD EPYC).", "r²SCAN single point, 2 runs (12 atoms): 17 s (256 k-points) and 19 s (63 k-points, spin-polarised) on 4 vCPUs (Intel Xeon).", "r²SCAN relaxation (12 atoms, 63 k-points, 5 steps): 15 s on 4 vCPUs (Intel Xeon).", "r²SCAN single point with band energies (12 atoms, 63 k-points, bands at 136 k-points): 7 s on 16 vCPUs (Intel Xeon).", "r²SCAN single point with band energies, 2 runs (12 atoms, 63 k-points): 11 s (bands at 10 k-points) and 16 s (bands at 53 k-points) on 4 vCPUs (Intel Xeon).", "Together these used 7.5 vCPU-minutes."]}}